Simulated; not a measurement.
{"formula": "Ba2NdSbO6", "space_group": "R-3", "property": "point defect", "of": {"defect": "O vacancy"}, "method": {"name": "HSE06 supercell at one k-point, with the atoms held where r²SCAN left them after a search in PBEsol, and corrected for its size", "program": "VASP 6.6.1, with our DFT code for the band gap and the permittivities, and pydefect 0.10.1 for the correction", "known_error": "Seven anion vacancies' levels were 0.5 eV from measured ones on average."}, "notes": ["Charges from +2 to 0 were calculated, in a supercell of 60 atoms whose images lie 10.5 Å apart. There, at one mean-value k-point, away from Γ, VASP relaxed seven defect structures with PBEsol, and then, with r²SCAN, the best at each charge that the defect held. A relaxation stops, often at its first step in the second functional, once it is predicted to gain under 4 meV more in the first or 8 meV in the second, and that gain is counted. One that runs out of steps may have up to 50 meV left. The size correction (after Kumagai and Oba) uses a static permittivity of 21 to 26 by axis.", "The remaining notes are on the crystal's structure and ground state.", "Nd is calculated as trivalent, with its 4f electrons held in the core, so their moment and levels are left out. Its PAW file is pslibrary's, regenerated with an added f projector that was set by agreement with VASP.", "The gap in r²SCAN is usually too narrow, but the 4f levels that are left out, above all Pr's and Tb's, can really lie inside a wide gap, and make the real one narrower still.", "The ground state's values with spin–orbit coupling are our DFT code's without it, plus the changes that VASP finds in r²SCAN, since our DFT code can't add it with our PAW files that hold 4f electrons in the core."], "caution": "Some of these results are doubtful; see the notes after them.", "values": {"host_band_gap_eV": 5.73, "stable_charges": [2, 0], "further_charges_may_be_stable": true, "transition_levels": [{"charges": "+2/0", "above_valence_band_eV": 2.89, "below_conduction_band_eV": 2.84}]}, "structure": {"cell": {"a": 6.087, "c": 14.798}, "sites": [["Ba", "6c", 0, 0, 0.251], ["Nd", "3a", 0, 0, 0], ["Sb", "3b", 0, 0, 0.5], ["O", "18f", 0.0273, 0.4727, 0.2443]], "relaxed_in": "r²SCAN", "starting_structure": "a calculated one from the Materials Project"}, "ground_state": {"method": "r²SCAN", "program": "our DFT code", "energy_above_hull_meV_per_atom": 0, "magnetic_order_without_4f_moments": "none"}, "notes_on_the_results": {"notes": ["VASP then ran HSE06 on three of the defect's structures and on the perfect cell, with the atoms held. Those are the states that were stable in r²SCAN or might become so, and the hybrid hasn't tested any other charge. The valence-band top is the perfect cell's highest level, moved by r²SCAN's step from its k-point to the true top, and the gap of 5.7 eV is HSE06's by our DFT code. These values leave out spin–orbit coupling, which hardly changes the ground state's gap. The 4f electrons of Nd are held in the core, so any band edge, level or trapping that they would bring is left out.", "As the Fermi level rises through the gap, the defect's charge goes from +2 to 0. (+2/0) lies 2.89 eV above the valence-band top and 2.84 eV below the conduction-band bottom. It takes more than one electron at once, but there the charge +1 lies 0.07 eV higher, so near that a negative U isn't shown. No negative state was found to be stable in the gap.", "Counting from the valence-band top, the study from r²SCAN's energies, in the same gap, has (+2/0) at 2.88 eV.", "At a charge of +2, its nearest Sb (at first 2.00 Å away) moves about 0.1 Å outwards, and its nearest Nd (at first 2.33 Å away) moves about 0.1 Å outwards. At a charge of 0, its nearest Sb (at first 2.00 Å away) moves about 0.2 Å inwards, and its nearest Nd (at first 2.33 Å away) moves about 0.05 Å outwards.", "No run was made at a negative charge, since the search stops where PBEsol shows no level of the defect's own for more electrons, so such a state isn't ruled out.", "HSE06 often makes so wide a gap too narrow, by a few tenths of an eV or, in the widest, by over 2 eV, so levels may lie further from one edge or both than is given, and one just inside the true gap may be missed."]}, "run_times": {"this_property": ["Our DFT code, r²SCAN single point (10 atoms, 4×4×4 k-mesh): 4 s on 4 vCPUs (AMD EPYC).", "Our DFT code, HSE06 single point with band energies (10 atoms, 3×3×3 k-mesh, bands at 1 k-point): 17 s on 16 vCPUs (Intel Xeon).", "Our DFT code, r²SCAN single point with band energies (10 atoms, 5×5×5 k-mesh, bands at 4 k-points): 8 s on 4 vCPUs (Intel Xeon).", "Our DFT code, r²SCAN DFPT Γ-point phonons, permittivity and Born charges with their ground state (10 atoms, 4×4×4 k-mesh, 4×4×4 k-mesh for the field's response in a reduced basis, 8×8×8 k-mesh for the sum of the electric susceptibility): 2.8 min on 16 vCPUs (AMD EPYC).", "pydefect, finite-size charge corrections, 8 runs: 2 s each on 4 vCPUs (AMD EPYC), summing to 16 s.", "Its runs, timed or not, include those on the perfect crystal, and the semilocal search for the defect's structures."]}}